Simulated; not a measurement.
{"formula": "Zr3Ti3NiAs2", "space_group": "P-62m", "property": "electric field gradients and quadrupole couplings", "method": {"name": "r²SCAN", "program": "our DFT code", "known_error": "In our tests on 74 crystals, none a known magnet or with a U, 83 quadrupole couplings lay typically 10% from the measured ones, but small ones can be far off, and in four salts with nearly degenerate d orbitals Fe's Mössbauer splittings were mostly 1.6 to 3 times too large."}, "notes": ["The gradients are for atoms at rest. Vzz is the tensor's principal value of largest size. A coupling is the size of eQVzz/h, for the isotope's tabulated quadrupole moment Q (Stone, IAEA, INDC(NDS)-0833, 2021).", "The gradient at Ni is less sure than the known error says. In our repeats of gradients over 0.3 × 10²¹ V/m² that passed our other checks, our DFT code's and VASP's sizes differed by over a quarter at 17 of 48 sites of Ni and 12 of 44 of Ir, against 4% of all others.", "The gradients are those of the magnetic state, whose order, uneven filling of the orbitals or slight distortion can give a site a gradient or an asymmetry that the structure's symmetry forbids. Where it makes a site's atoms differ, the largest is given. An NQR line leaves out the hyperfine field of that order, which would split it."], "caution": "Some of these results are doubtful; see the notes after them.", "values": {"sites": {"Zr": {"Vzz_1e21_V_per_m2": -5.34, "asymmetry": 0.51, "isotope": "91Zr", "quadrupole_coupling_size_MHz": 22.7, "highest_NQR_line_MHz": 6.52}, "Ti": {"Vzz_1e21_V_per_m2": 1.68, "asymmetry": 0.79, "isotope": "49Ti", "quadrupole_coupling_size_MHz": 10.0, "highest_NQR_line_MHz": 2.01}, "Ni": {"Vzz_1e21_V_per_m2": 4.59, "asymmetry": 0.0, "isotope": "61Ni", "quadrupole_coupling_size_MHz": 18.0, "highest_NQR_line_MHz": 8.99}, "As": {"Vzz_1e21_V_per_m2": -2.34, "asymmetry": 0.0, "Vzz_axis": "along c", "isotope": "75As", "quadrupole_coupling_size_MHz": 17.6, "highest_NQR_line_MHz": 8.81}}}, "structure": {"cell": {"a": 7.123, "c": 3.58}, "sites": [["Zr", "3f", 0.4092, 0, 0], ["Ti", "3g", 0.7603, 0, 0.5], ["Ni", "1a", 0, 0, 0], ["As", "2d", "1/3", "2/3", 0.5]], "relaxed_in": "r²SCAN", "starting_structure": "a calculated one from the Open Quantum Materials Database"}, "ground_state": {"method": "r²SCAN", "program": "our DFT code", "energy_above_hull_meV_per_atom": 0, "magnetic_order": "antiferromagnetic", "kind_of_order_is_decided_in_this_method": false}, "notes_on_the_results": {"notes": ["By Löwdin's projections, As's p orbital along the axis of Vzz holds 1.30 electrons, and the two across it 1.32 each on average. These counts move charge from anions to cations, so they compare only between sites with like neighbours, and to about 0.03 electron. In our tests an imbalance of under 0.2 electron followed the gradient poorly.", "At Zr, Ti and Ni, a coarser mesh of k-points may change the gradient by up to a quarter, or by 0.04 × 10²¹ V/m² where it is small.", "The remaining notes are on the crystal's structure and ground state.", "The magnetic order is undecided, since the lowest states are too close to rank with confidence. Only some starts reach its moments, and DFT often gives such a metal moments that the real one lacks, so this one's may not be real."]}, "run_times": {"this_property": ["Our DFT code, r²SCAN single point with electric field gradients, 2 runs (18 atoms, spin-polarised): 89 s (7×7×7 k-mesh) and 2.9 min (9×9×9 k-mesh) on 16 vCPUs (AMD EPYC).", "Our DFT code, r²SCAN single point (18 atoms, 7×7×7 k-mesh, spin-polarised): 1.9 min on 16 vCPUs (AMD EPYC).", "Together these used 1.7 vCPU-hours."]}}